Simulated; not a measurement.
{"formula": "Na3GdBr6", "space_group": "P2_1/c", "property": "lattice thermal conductivity", "of": {"temperature_K": 600}, "method": {"name": "the phonons' Boltzmann equation with three-phonon, four-phonon and isotope scattering but none by spins, and wave-like tunnelling between branches, on forces from r²SCAN+rVV10", "program": "The DFT code, phono3py 4.13 and FourPhonon 1.3, with our own scripts for the force constants", "known_error": "In our tests near 300 K, some in PBEsol, crystals that were too anharmonic for this method or had imaginary modes came out at 0.3 to 4 times the measured value."}, "notes": ["The crystal is taken as perfectly ordered, and any mixing of its elements on one kind of site, as in a solid solution, would usually lower the conductivity, and greatly if their masses differ widely.", "The forces are those of the ferromagnetic state that was calculated, at 0 K. Heat that the spins carry is left out, and so is their scattering of phonons. That scattering would lower the lattice's part, above all where the spins are disordered. In our test at 300 K, MnF₂, MnO and MnTe, and NiO and Fe₂O₃ with a U, came out at 0.7 to 1.4 times their measured conductivities, but Cr₂O₃ at 3.4 times.", "An element's sites are numbered in the order in which the structure lists them.", "Wavevectors q are in the reciprocal axes of the conventional cell.", "The remaining notes are on the crystal's structure and ground state.", "The gap of a halide in r²SCAN+rVV10 is typically 25 to 35% too narrow, by our tests.", "r²SCAN+rVV10 can choose the wrong magnetic order, or give one to a crystal that really has none."], "caution": "Some of these results are doubtful; see the notes after them.", "structure": {"cell": {"a": 7.068, "b": 7.68, "c": 12.685, "beta": 122.8}, "sites": [["Na", "2a", 0, 0, 0], ["Na", "4e", 0.2037, 0.0966, 0.7426], ["Gd", "2d", 0.5, 0, 0.5], ["Br", "4e", 0.1029, 0.1793, 0.4282], ["Br", "4e", 0.2555, 0.6862, 0.4219], ["Br", "4e", 0.4072, 0.0593, 0.2558]], "relaxed_in": "r²SCAN+rVV10", "starting_structure": "a calculated one from the Materials Project"}, "values": {"conductivity_W_per_m_K": null}, "ground_state": {"method": "r²SCAN+rVV10", "program": "dft", "energy_above_hull_meV_per_atom": 19, "magnetic_order": "ferromagnetic", "kind_of_order_is_decided_in_this_method": false}, "notes_on_the_results": {"notes": ["The conductivity isn't settled, since in displacements as large as thermal motion's at 600 K the cubic forces are 39.2% of the harmonic ones, and we trust force constants of the lattice at rest only up to 30%. The fitted force constants give no imaginary phonon.", "Its phonons' widths are on average 51.1% of their frequencies, counting none as over 100%, where we trust this perturbation theory only up to 8%. Without four-phonon scattering, whose calculated rates are unsure once they are so high, the mean width would be 24.5%. The solution itself came to 0.25 W/(m K), as a mean over directions. That and the figures below may be far off, and count as no values. In our tests, crystals that were too anharmonic mostly came out at 0.4 to 0.9 times their measured conductivities, but CuI at 4 times. The force constants were fitted to the forces in 70 randomly displaced supercells, with Born charges found by perturbation theory with PBEsol, on the crystal as relaxed in that.", "By direction, the solution came to 0.24 W/(m K) along a, 0.26 along b and 0.26 along c, and its principal values are 0.24, 0.26 and 0.27. The lowest lies 2° from a.", "The heat capacity is 1.42 MJ/(m³ K). In displacements as large as classical thermal motion's, the cubic forces are 39% of the harmonic ones. The strongest bonds set that figure, which says little of a loosely held atom. Over all the modes, most of which carry little heat, the phonons' widths are on average 51.1% of their frequencies, and would be 24.5% without four-phonon scattering. Four-phonon collisions make 45% of the scattering of those that carry the heat.", "Half of the heat is carried by phonons below 21 cm⁻¹, and nine tenths below 172, in a spectrum that reaches 221. Half is carried by free paths of over 0.68 nm, in modes that hold 0.71% of the heat capacity. Half is carried by phonons that are faster than 1.3 km/s, and half by those that live longer than 0.50 ps. These medians follow whichever modes still carry the heat, so more scattering can raise them.", "By frequency, in steps of 20 cm⁻¹ from zero, the shares of the heat are 44, 18, 7, 8, 4, 1, 2, 3, 6 and 5%, with 3% above 200. By branch, counted from the lowest at each wavevector, the first 6 carry 22, 21, 13, 2, 2 and 1%, and the other 54 together 39%.", "These are the 8 modes with the largest shares of the heat on this mesh of 315 wavevectors, each with its number of equivalent wavevectors, its frequency, speed and lifetime, and their joint share: branch 1 at q = (0, 0, 1/5), ×2, 8 cm⁻¹, 1.4 km/s, 16 ps, 6.4%; branch 3 at q = (0, 0, 1/5), ×2, 18 cm⁻¹, 2.7 km/s, 2.8 ps, 4.1%; branch 3 at q = (0, 1/7, 0), ×2, 20 cm⁻¹, 3.1 km/s, 1.8 ps, 3.7%; branch 1 at q = (1/9, 0, −1/5), ×2, 8 cm⁻¹, 1.4 km/s, 7.4 ps, 2.9%; branch 2 at q = (0, 1/7, 1/5), ×4, 15 cm⁻¹, 1.5 km/s, 3.3 ps, 2.8%; branch 2 at q = (1/9, 1/7, −1/5), ×4, 13 cm⁻¹, 1.5 km/s, 3.0 ps, 2.3%; branch 2 at q = (1/9, 1/7, 0), ×4, 14 cm⁻¹, 1.6 km/s, 2.2 ps, 2.1%; branch 3 at q = (1/9, 0, −1/5), ×2, 16 cm⁻¹, 2.5 km/s, 1.6 ps, 1.9%. The modes nearest Γ also stand for the longer waves that the mesh misses, so their shares, and those of the lowest frequencies, depend on the mesh. The four-phonon rates are sampled at random, so the lifetime and share of a mode that is scattered mostly that way can be far off.", "It would be 16% higher without four-phonon scattering, the same with one isotope of each element, and the same by relaxation times, which treat every collision as resisting the flow. Tunnelling between modes gives 84% of it, or 0.21 W/(m K), which is left out of the shares of the heat above. Our own correction for the longest sound waves, which phono3py's mesh samples poorly, gives 3% of the conductivity. In grains of 100 nm, whose walls scatter every phonon, it is 0.25 W/(m K), or 100% as much. That includes 0.21 W/(m K) of tunnelling, which was calculated again with the walls' scattering added to the modes' widths. Of the heat in those grains, tunnelling aside, half is carried below 24 cm⁻¹ and nine tenths below 173, and the lowest three branches carry 54%. With tunnelling, the conductivity within such a grain is 0.24 W/(m K) along a, 0.26 along b and 0.25 along c. Tunnelling isn't calculated again for the mean values without four-phonon scattering and with one isotope of each element, but is held at 0.21 W/(m K).", "By the fitted force constants, the lowest optical mode at Γ is 18 cm⁻¹, with 73% of its kinetic energy on Br (40% on Br1 and 33% on Br2), 15% on Gd and 11% on Na; and the lowest mode of the waves that double the cell, at q = (0, 0, 1/2), is 20 cm⁻¹, moving the atoms mostly along a, with 70% of its kinetic energy on Br (30% on Br1 and 21% on Br2) and 22% on Gd. Under 40 cm⁻¹ the fit can be off by tens of cm⁻¹, and can hide a weak instability. A mode can be low because its atoms are heavy, so these shares needn't show which atom is held most loosely.", "At 600 K its phonons are strongly damped. Heat then also shifts their frequencies, which is left out, and can change the value by a third or more.", "A separate calculation of its harmonic spectrum, by frozen waves, found no imaginary mode at its own wavevectors.", "The remaining notes are on the crystal's structure and ground state.", "The magnetic order is undecided, since the lowest states are too close to rank with confidence. The spins lie 7.1 Å or more apart and hardly couple, so they would be paramagnetic at all but the lowest temperatures.", "The gap depends on the order: in r²SCAN+rVV10 and on the same k-points, another state, with opposed spins and no net moment, has a gap that is 0.05 eV wider."]}, "run_times": {"this_property": ["Drawing of randomly displaced supercells: 1 s on 4 vCPUs (AMD EPYC).", "r²SCAN+rVV10 single point, 74 runs (spin-polarised): from 12 s (100 atoms, 1 k-point) to 75 s (100 atoms, 6 k-points) on 16 vCPUs, summing to 35 min.", "PBEsol single point (20 atoms, 24 k-points, spin-polarised): 22 s on 4 vCPUs (AMD EPYC).", "PBEsol single point (20 atoms, 72 k-points, spin-polarised): 14 s on 16 vCPUs (AMD EPYC).", "PBEsol relaxation (20 atoms, 24 k-points, spin-polarised, 5 steps): 11 s on 16 vCPUs (AMD EPYC).", "PBEsol single point with band energies, 2 runs (20 atoms, 72 k-points, spin-polarised): 18 s (bands at 25 k-points) and 29 s (bands at 54 k-points) on 16 vCPUs (AMD EPYC).", "PBEsol DFPT permittivity and Born charges with their ground state (20 atoms, 24 k-points, further k-points of its own for the field's response, spin-polarised): 74 s on 16 vCPUs (AMD EPYC).", "phono3py and FourPhonon, phonon Boltzmann transport with three-phonon scattering and randomly sampled four-phonon processes, after a fit of force constants to given forces (20 atoms, 315 three-phonon q-points): 6.5 min on 16 vCPUs (AMD EPYC).", "Together these used 12 vCPU-hours."]}}